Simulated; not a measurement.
{"formula": "La6Au2In", "space_group": "Immm", "property": "electric field gradients and quadrupole couplings", "method": {"name": "r²SCAN", "program": "dft", "known_error": "These runs use's own PAW data, which differ from the ground state's."}, "notes": ["The gradients are for atoms at rest. Vzz is the tensor's principal value of largest size. A coupling is the size of eQVzz/h, for the isotope's tabulated quadrupole moment Q (Stone, IAEA, INDC(NDS)-0833, 2021). A site's number counts its element's sites in the structure's order.", "Spin–orbit coupling is left out, which can move the gradients at and beside Au and In. In our tests it moved some heavy elements' by next to nothing, and Bi's in Bi₂Se₃ by over half."], "caution": "Some of these results are doubtful; see the notes after them.", "values": {"sites": {"La1": {"Vzz_1e21_V_per_m2": 11.2, "asymmetry": 0.2, "isotope": "139La", "quadrupole_coupling_size_MHz": 55.8, "highest_NQR_line_MHz": 11.9}, "La2": {"Vzz_1e21_V_per_m2": 4.75, "asymmetry": 0.99, "isotope": "139La", "quadrupole_coupling_size_MHz": 23.7, "highest_NQR_line_MHz": 4.54}, "La3": {"Vzz_1e21_V_per_m2": -11.9, "asymmetry": 0.0, "isotope": "139La", "quadrupole_coupling_size_MHz": 59.1, "highest_NQR_line_MHz": 12.7}, "Au1": {"Vzz_1e21_V_per_m2": -6.82, "asymmetry": 0.59, "Vzz_axis": "along a", "isotope": "197Au", "quadrupole_coupling_size_MHz": 90.3, "highest_NQR_line_MHz": 47.7}, "Au2": {"Vzz_1e21_V_per_m2": -32.4, "asymmetry": 0.47, "Vzz_axis": "along b", "isotope": "197Au", "quadrupole_coupling_size_MHz": 429, "highest_NQR_line_MHz": 222}, "In1": {"Vzz_1e21_V_per_m2": 4.06, "asymmetry": 0.2, "isotope": "115In", "quadrupole_coupling_size_MHz": 75.9, "highest_NQR_line_MHz": 12.6}, "In2": {"Vzz_1e21_V_per_m2": 1.58, "asymmetry": 0.07, "isotope": "115In", "quadrupole_coupling_size_MHz": 29.5, "highest_NQR_line_MHz": 4.92}}}, "structure": {"cell": {"a": 9.791, "b": 10.659, "c": 11.331}, "sites": [["La", "8l", 0, 0.3086, 0.2365], ["La", "8m", 0.1953, 0, 0.1685], ["La", "8n", 0.2882, 0.321, 0], ["Au", "4g", 0, 0.1663, 0], ["Au", "4i", 0, 0, 0.3705], ["In", "2b", 0, 0.5, 0.5], ["In", "2d", 0.5, 0, 0.5]], "relaxed_in": "r²SCAN", "starting_structure": "a calculated one from the Alexandria database"}, "ground_state": {"method": "r²SCAN", "program": "dft", "energy_above_hull_meV_per_atom": 55, "magnetic_order": "none"}, "notes_on_the_results": {"notes": ["By Löwdin's projections in the DFT code, Au1's d orbitals hold 9.53 electrons, and dxy + dx²−y² − (dxz + dyz)/2 − dz² is +0.01, with z along the axis of Vzz; Au2's d orbitals hold 9.51 electrons, and dxy + dx²−y² − (dxz + dyz)/2 − dz² is −0.02, with z along the axis of Vzz. These counts move charge from anions to cations, so they compare only between sites with like neighbours, and to about 0.03 electron. A positive imbalance makes Vzz more positive, but uneven p orbitals, which aren't counted, often outweigh it.", "The gradient at Au1 and Au2 is less sure than the known error says. Those of linear gold(I) were 11 to 38% too small, and those of square-planar gold(III) up to 1.9 mm/s off, most of all where the measured one is near zero.", "At La1, La2, La3, In1 and In2, a coarser mesh of k-points may change the gradient by up to a quarter, or by 0.04 × 10²¹ V/m² where it is small.", "Where the asymmetry is near 1, Vzz's sign and axis say little."]}, "run_times": {"this_property": ["r²SCAN single point with electric field gradients (18 atoms, 7×7×7 k-mesh): 4.4 min on 4 vCPUs (Intel Xeon).", "r²SCAN single point with electric field gradients on a coarser k-mesh as a check (18 atoms, 192 k-points): 1.8 min on 4 vCPUs (Intel Xeon).", "r²SCAN single point (18 atoms, 192 k-points): 54 s on 16 vCPUs (Intel Xeon).", "Together these used 39 vCPU-minutes."]}}